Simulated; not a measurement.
{"formula": "Rb4IBr3", "space_group": "Cmmm", "property": "refractive index and optical absorption", "method": {"name": "r²SCAN+rVV10 by independent particles, moved to HSE06's gap, without excitons, local fields, phonons or spin–orbit coupling", "program": "dft", "known_error": "In our tests on 54 crystals with direct gaps over 1.2 eV, it missed the refractive index measured below the gap by 3% on average, while Abbe numbers were about a quarter too high, and absorption near the edge was often only half the measured."}, "notes": ["If p, d or f levels of I form a band edge, spin–orbit coupling mixes them, which can shrink the spread between polarisations.", "The onsets rest on HSE06's gap, which is too narrow in such halides, and leave out excitons, which lower a real edge and so take back part of that error. In our tests on five, that gap lay from 1.5 eV under the measured edge of absorption to 0.3 above it.", "The remaining notes are on the crystal's structure and ground state.", "The gap of a halide in r²SCAN+rVV10 is typically 25 to 35% too narrow, by our tests.", "With spin–orbit coupling a gap in r²SCAN+rVV10 is usually too narrow, so it needn't be nearer the real one than the gap without."], "caution": "Some of these results are doubtful; see the notes after them.", "structure": {"cell": {"a": 9.853, "b": 13.933, "c": 4.925}, "sites": [["Rb", "4g", 0.2379, 0, 0], ["Rb", "4j", 0, 0.2442, 0.5], ["I", "2c", 0.5, 0, 0.5], ["Br", "2d", 0, 0, 0.5], ["Br", "4e", 0.25, 0.25, 0]], "relaxed_in": "r²SCAN+rVV10", "starting_structure": "a calculated one from the Alexandria database"}, "values": {"refractive_index_at_long_wavelengths": 1.63, "electronic_permittivity": 2.66, "refractive_index_at_589_nm": 1.66, "birefringence_at_long_wavelengths": 0.001, "birefringence_at_589_nm": 0.001, "abbe_number": 34, "onset_of_direct_absorption_at_1_per_μm_eV": 5.16, "onset_above_band_gap_eV": 0.14, "onset_of_direct_absorption_at_10_per_μm_eV": 6.11, "direct_absorption_at_589_nm_per_μm": 0, "efficiency_of_an_ideal_solar_cell_0.5_μm_thick_by_direct_absorption_percent": 0.0}, "ground_state": {"method": "r²SCAN+rVV10", "program": "dft", "energy_above_hull_meV_per_atom": 10, "magnetic_order": "none"}, "notes_on_the_results": {"notes": ["Every transition is moved up by 0.57 eV, which makes the least direct gap 5.02 eV, as in HSE06. That is also its band gap.", "The transition across r²SCAN+rVV10's least direct gap, at Γ, is allowed: its Kane energy 2|p|²/m is 1.15 eV, as a mean over polarisations (0.00 along a, 0.00 along b and 3.4 along c). Another strong transition lies only 0.15 eV higher, and isn't counted.", "Some polarisation reaches 1 per μm at 5.06 eV, and at 5.20 eV all of them do, a spread of 0.14 eV. By axis, it is first reached at 5.20 eV along a, 5.17 eV along b and 5.06 eV along c.", "Up to 12 eV, the mean ε₂, smoothed by 0.1 eV, has peaks of 3.8 at 7.7 eV and 3.4 at 10.2 eV.", "Spin–orbit coupling, which is left out, narrows the least direct gap by 0.25 eV, and may move the onsets by as much."]}, "run_times": {"this_property": ["HSE06 single point (8 atoms, 16 k-points): 7 s on 16 vCPUs (Intel Xeon).", "r²SCAN+rVV10 single point with independent-particle optics (8 atoms, 54 k-points, 94 bands, k·p interpolation between the k-points): 79 s on 4 vCPUs (Intel Xeon).", "r²SCAN+rVV10 single point with independent-particle optics (8 atoms, 54 k-points, 1 k-point for the optics, 26 empty bands): 32 s on 4 vCPUs (Intel Xeon).", "Together these used 9.3 vCPU-minutes."]}}